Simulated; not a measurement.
{"formula": "NaNdTiO4", "space_group": "P4/nmm", "property": "point defect", "of": {"defect": "Pm on Na's site"}, "method": {"name": "HSE06 supercell at one k-point, with the atoms held where r²SCAN left them after a search in PBEsol, and corrected for its size, with the 4f electrons of Pm held in the core, as many as Pm³⁺ has", "program": "VASP 6.6.1, with our DFT code for the band gap and the permittivities, and pydefect 0.10.1 for the correction", "known_error": "This sort of defect wasn't checked systematically, but donors' levels deeper than 0.1 eV were 0.3 eV from measured ones on average, and anion vacancies' 0.5 eV; any level at which the 4f shell of Pm gains or loses an electron is missing, and so is any charge that needs one."}, "notes": ["Charges from +2 to 0 were calculated, in a supercell of 112 atoms whose images lie 10.5 Å apart. There, at one mean-value k-point, away from Γ, VASP relaxed ten defect structures with PBEsol, and then, with r²SCAN, the best at each charge that the defect held. A relaxation stops, often at its first step in the second functional, once it is predicted to gain under 4 meV more in the first or 8 meV in the second, and that gain is counted. One that runs out of steps may have up to 50 meV left. The size correction (after Kumagai and Oba) uses a static permittivity of 11 to 29 by axis.", "The 4f electrons of Pm are held in the core, so any band edge, level or trapping that they would bring is left out.", "Only the nearest neighbours are listed, so longer bonds may be left out.", "In such a compound of Ti, HSE06's gap may be too wide as well as too narrow, and the levels' depths err with it.", "The remaining notes are on the crystal's structure and ground state.", "Nd is calculated as trivalent, with its 4f electrons held in the core, so their moment and levels are left out. Its PAW file is pslibrary's, regenerated with an added f projector that was set by agreement with VASP.", "The gap in r²SCAN is usually too narrow, but the 4f levels that are left out, above all Pr's and Tb's, can really lie inside a wide gap, and make the real one narrower still."], "caution": "Some of these results are doubtful; see the notes after them.", "structure": {"origin_choice": 2, "cell": {"a": 3.722, "c": 13.024}, "sites": [["Na", "2c", 0.25, 0.25, 0.0825], ["Nd", "2c", 0.25, 0.25, 0.3912], ["Ti", "2c", 0.25, 0.25, 0.773], ["O", "2c", 0.25, 0.25, 0.5704], ["O", "2c", 0.25, 0.25, 0.9071], ["O", "4f", 0.75, 0.25, 0.2645]], "relaxed_in": "r²SCAN", "starting_structure": "a calculated one from the Materials Project"}, "values": {"host_band_gap_eV": 4.28, "stable_charges": [2, 1, 0], "further_charges_may_be_stable": true, "transition_levels": [{"charges": "+2/+1", "above_valence_band_eV": null, "below_conduction_band_eV": null}, {"charges": "+1/0", "above_valence_band_eV": null, "below_conduction_band_eV": null}]}, "ground_state": {"method": "r²SCAN", "program": "our DFT code", "energy_above_hull_meV_per_atom": 0, "magnetic_order_without_4f_moments": "none"}, "notes_on_the_results": {"notes": ["The perfect crystal gains by a distortion that a defect or a carrier set off in another calculation, so it is probably unstable at 0 K, and these numbers are for the undistorted form.", "VASP then ran HSE06 on three of the defect's structures and on the perfect cell, with the atoms held. Those are the states that were stable in r²SCAN or might become so, and the hybrid hasn't tested any other charge. The valence-band top is the perfect cell's highest level, moved by r²SCAN's step from its k-point to the true top, and the gap of 4.3 eV is HSE06's by our DFT code. The 4f electrons of Nd are held in the core, so any band edge, level or trapping that they would bring is left out.", "A carrier is widely spread in the hybrid. In so small a cell its exchange with itself and the size correction then make its level too deep, so that isn't settled.", "As the Fermi level rises through the gap, the defect's charge goes from +2 to +1, then 0. (+2/+1) isn't settled, and came out 3.92 eV above the valence-band top and 0.37 eV below the conduction-band bottom. (+1/0) isn't settled: at a charge of 0, a further electron may well be held like the one before it, but this method can't show by how much. It isn't known whether the defect can turn negative.", "Counting from the valence-band top, the study from r²SCAN's energies, in the same gap, has (+2/+1) at 3.93 eV; (+1/0) not settled. That study's energy at a charge of +1 isn't plain r²SCAN's, whose self-interaction tends to spread a carrier. The trapped electron's energy is taken from its orbital, as calculated in the same structure without that carrier. Not all of that study's levels are settled.", "At a charge of +2, it has 5 O at 2.29 to 2.44 Å, where Na had 5 O at 2.28 to 2.64 Å. At a charge of +1, with one unpaired electron and 84% of the atoms' spin on eight Ti, it has 5 O at 2.31 to 2.45 Å, where Na had 5 O at 2.28 to 2.64 Å.", "At a charge of +1 a carrier has a wide orbital, which in so small a cell gains up to 0.09 eV too much by exchange with itself, so it may be bound that much less. With self-interaction taken out, the study in r²SCAN traps an electron 0.36 eV from the conduction-band bottom, at a charge of +1. Methods can differ by half an eV or more on such a carrier, even on one structure."]}, "run_times": {"this_property": ["Our DFT code, r²SCAN single point (14 atoms, 50 k-points): 7 s on 4 vCPUs (AMD EPYC).", "Our DFT code, HSE06 single point with band energies (14 atoms, 36 k-points, bands at 1 k-point): 48 s on 16 vCPUs (AMD EPYC).", "Our DFT code, r²SCAN single point with band energies (14 atoms, 128 k-points, bands at 4 k-points): 8 s on 4 vCPUs (AMD EPYC).", "Our DFT code, r²SCAN DFPT Γ-point phonons, permittivity and Born charges with their ground state (14 atoms, 50 k-points, 144-point k-mesh for the field's response in a reduced basis, 288-point k-mesh for the sum of the electric susceptibility): 3.0 min on 16 vCPUs (AMD EPYC).", "pydefect, finite-size charge corrections, 17 runs: 2 to 8 s each on 4 vCPUs, summing to 54 s.", "Its runs, timed or not, include those on the perfect crystal, and the semilocal search for the defect's structures."]}}